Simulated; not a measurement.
{"formula": "Zr3RhIr2Ga3", "space_group": "P-62m", "property": "Mössbauer parameters", "of": {"nucleus": "193Ir"}, "method": {"name": "r²SCAN", "program": "dft", "known_error": "These runs use's own PAW data, which differ from the ground state's."}, "notes": ["Spin–orbit coupling is left out, which can move the gradients at and beside Ir. In our tests it moved some heavy elements' by next to nothing, and Bi's in Bi₂Se₃ by over half."], "structure": {"cell": {"a": 7.226, "c": 3.395}, "sites": [["Zr", "3f", 0.3983, 0, 0], ["Rh", "1a", 0, 0, 0], ["Ir", "2d", "1/3", "2/3", 0.5], ["Ga", "3g", 0.733, 0, 0.5]], "relaxed_in": "r²SCAN", "starting_structure": "a calculated one from the Open Quantum Materials Database"}, "values": {"sites": {"Ir": {"isomer_shift_mm_per_s": 1.58, "quadrupole_splitting_mm_per_s": 6.33, "Vzz_1e21_V_per_m2": 41.1, "asymmetry": 0, "Vzz_axis": "along c"}}}, "ground_state": {"method": "r²SCAN", "program": "dft", "energy_above_hull_meV_per_atom": 0, "magnetic_order": "none"}, "notes_on_the_results": {"notes": ["The parameters are for atoms at rest. Velocities are for the γ ray of 73 keV. The splitting has the sign of eQVzz, for the ground level's tabulated quadrupole moment Q of +751 mb (Stone, IAEA, INDC(NDS)-0833, 2021).", "By Löwdin's projections in the DFT code, Ir's d orbitals hold 8.01 electrons, and dxy + dx²−y² − (dxz + dyz)/2 − dz² is +0.01, with z along the axis of Vzz. These counts move charge from anions to cations, so they compare only between sites with like neighbours, and to about 0.03 electron. A positive imbalance makes Vzz more positive, but uneven p orbitals, which aren't counted, often outweigh it.", "The isomer shift is against Ir metal, from the density at the nucleus by a straight line that is fitted to the measured shifts of 7 sites. So few sites make the known error itself unsure, and five of them are complex ions, which we calculated in salts of our own choice."]}, "run_times": {"this_property": ["r²SCAN single point with electric field gradients (9 atoms, 3,456 k-points): 68 s on 4 vCPUs (Intel Xeon).", "r²SCAN single point with electric field gradients on a coarser k-mesh as a check (9 atoms, 1,539 k-points): 65 s on 4 vCPUs (Intel Xeon).", "r²SCAN single point (9 atoms, 720 k-points): 36 s on 4 vCPUs (AMD EPYC).", "Together these used 11 vCPU-minutes."]}}